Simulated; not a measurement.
{"material": "amorphous SiO₂/largely crystalline HfO₂ with an oxide layer of 75% B and 25% Li", "family": "dipole layers between amorphous silica and largely crystalline hafnia", "design": {"dopant": "Li", "codopant": "B", "share": 75}, "added_cations_1e14_per_cm2": {"B": 5.44, "Li": 1.81}, "method": "Learned potentials made this structure. NEP89 quenched the two films, and PET-MAD relaxed them, and then, with every mass set to 25 u, melted the middle of the stack at 5000 K, held it at 3200 K for 4.5 ps, cooled it to 1400 K in 9 ps and then to 100 K, and relaxed it. r²SCAN at 500 eV (PAW, Γ point, dipole correction) then relaxed it for up to 12 steps, towards 0.12 eV/Å. Atoms tagged 0 stayed where the potentials put them, and those tagged 2 moved as one body. The undoped stacks' and crystalline oxides' values were calculated beforehand in the DFT code, with the same PAW files. A threshold shift is the vacuum step of a blank, which is the same stack with a layer of HfO₂, less this stack's.", "check_against_measurements": "This method missed its check: for six elements, differences between mean shifts were 0.32 V off, where 0.25 was allowed and predicting no change gives 0.44. That supports a large change's direction, and not its size. The other quantities are unchecked. No measured shift was compared for B. No measured shift was compared for Li.", "limits": "There is no silicon channel, gate metal or fixed charge, and the layer was put at the interface by hand. The potentials have no explicit long-range electrostatics. PET-MAD's energies favour large dipoles more than r²SCAN's do, so it probably exaggerates differences between layers. The slab's free faces can set its gap. The melt's height is fixed by an assumed volume for each oxide, which the added thickness mostly repeats.", "note": "This is one small glass. Its step scatters from glass to glass by 0.6 to 1.2 V, depending on the layer, so only the mean of many is a prediction. A state's shares are as the DFT code divides it among the atoms, and another division would give other shares.", "zero_of_the_shifts": "The blank only adds HfO₂ to HfO₂, which should shift nothing, yet its vacuum step lies 0.26 ± 0.05 V from that of the stack with no layer, for an unknown cause. So the zero of these shifts is unsure by about that much, and those from the blank were mostly more negative than the measured ones.", "threshold_shift_of_all_cells_V": {"mean": -0.619, "standard_error": 0.096, "cells": 128, "mean_from_the_stack_with_no_layer": -0.355}, "r2SCAN": {"vacuum_step_hafnia_less_silica_eV": 0.183, "slab_gap_eV": 3.926, "highest_filled_state_shares": {"O": 0.96, "Si": 0.0, "Hf": 0.04, "B": 0.0, "Li": 0.0}, "lowest_empty_state_shares": {"O": 0.69, "Si": 0.29, "Hf": 0.01, "B": 0.0, "Li": 0.0}, "threshold_shift_V": -1.534, "largest_force_left_eV_per_angstrom": 0.107, "dopants": {"B": {"effective_coordination_number": 2.97, "oxygen_bond_angstrom": 1.374, "share_of_its_oxygens_on_Si": 0.0, "share_of_its_oxygens_on_Hf": 0.71}, "Li": {"effective_coordination_number": 3.7, "oxygen_bond_angstrom": 1.996, "share_of_its_oxygens_on_Si": 0.25, "share_of_its_oxygens_on_Hf": 0.75}}, "Si_O_Si_bridges": 48, "oxygens_on_one_Si": 0, "O_O_bonds": 0}, "structure_from_the_learned_potentials": {"cell_angstrom": [10.5, 10.5, 28.0], "elements": "O O O O Si O O Si O Si O Si O O O O O Si Si O O Si Si Si O Si O O O Si O O O Si Si O O O Si O Si O O Si O Si O O Si O O O O O Si O O O O O O Si O Si Si O O O Si O O Si O O Hf O O O O O Hf O Hf Hf O O O Hf Hf O Hf Hf O O Hf Hf O O O O O O O O O Hf O O Hf Hf O O O O O O O Hf O O O Hf Hf Hf O Hf Hf O O O Hf O O O Hf O O O Hf O Hf O Hf O B O O B B O O O O B O B O O Li O B Li", "tags": "111010101100111010101010011111110101000001110000000000011001110011110001112212122212112122222111111122121221212212112121112111222212211221112122111111111111111111", "positions_angstrom": [[2.372, 5.822, 11.351], [7.689, 8.378, 9.472], [9.886, 2.574, 11.898], [5.884, 2.443, 5.396], [0.737, 1.77, 11.395], [0.564, 1.267, 5.311], [7.251, 1.776, 11.846], [8.22, 1.629, 8.196], [8.696, 6.036, 9.36], [3.628, 5.346, 10.407], [4.979, 0.571, 7.162], [3.121, 4.092, 7.579], [3.973, 1.741, 14.695], [0.47, 9.407, 9.616], [0.882, 8.045, 11.837], [8.508, 2.124, 5.157], [9.078, 9.353, 11.492], [9.2, 8.319, 5.774], [1.4, 8.293, 8.883], [8.0, 7.351, 5.168], [5.79, 0.968, 9.719], [5.835, 0.018, 8.415], [7.7, 8.617, 11.082], [1.862, 1.843, 8.674], [3.276, 1.653, 5.528], [4.3, 7.814, 8.966], [8.518, 2.15, 9.678], [3.128, 4.951, 8.935], [10.172, 5.712, 11.555], [0.98, 6.599, 11.083], [8.015, 4.301, 11.255], [0.871, 6.868, 9.486], [7.012, 6.582, 7.445], [8.612, 5.786, 10.963], [3.934, 6.487, 6.066], [2.913, 8.506, 9.431], [9.583, 1.3, 7.393], [5.411, 6.386, 5.372], [4.66, 1.943, 6.346], [0.157, 7.94, 5.124], [6.974, 6.236, 5.843], [0.732, 0.234, 11.891], [3.203, 1.891, 9.627], [8.393, 2.715, 11.175], [1.915, 0.639, 7.582], [9.534, 1.0, 5.79], [1.792, 3.168, 7.711], [2.84, 7.321, 5.207], [8.152, 7.243, 8.405], [7.395, 0.229, 8.008], [2.162, 9.77, 5.321], [4.149, 7.168, 7.508], [7.429, 4.682, 5.525], [3.195, 5.057, 6.291], [1.643, 8.293, 5.704], [1.955, 9.675, 16.595], [4.622, 6.639, 10.102], [9.048, 9.944, 5.523], [7.467, 2.858, 7.438], [7.78, 7.045, 11.636], [4.184, 3.957, 11.085], [6.071, 0.782, 11.298], [4.41, 3.12, 7.435], [1.981, 0.748, 5.937], [3.588, 2.414, 11.132], [0.678, 1.818, 9.769], [5.347, 9.033, 8.805], [2.129, 2.455, 11.912], [7.337, 3.072, 5.83], [9.196, 7.953, 7.377], [1.437, 8.235, 7.301], [0.165, 9.383, 11.225], [7.272, 5.948, 14.973], [1.892, 1.992, 16.837], [2.134, 0.408, 22.448], [0.382, 6.807, 22.872], [5.886, 7.765, 14.354], [2.138, 9.655, 20.863], [7.032, 0.554, 19.011], [5.635, 9.662, 20.86], [9.134, 0.41, 22.446], [5.635, 7.135, 21.061], [8.919, 0.802, 18.991], [5.634, 0.412, 22.444], [7.621, 3.15, 19.167], [0.158, 4.388, 16.633], [5.634, 1.885, 21.054], [5.535, 0.991, 15.666], [7.386, 8.249, 21.344], [7.385, 4.367, 22.817], [5.634, 5.662, 22.449], [0.386, 2.995, 21.346], [3.886, 4.366, 22.82], [10.381, 8.914, 15.285], [9.02, 7.802, 18.471], [2.193, 8.992, 18.577], [9.189, 9.826, 17.658], [8.808, 4.22, 14.301], [5.515, 9.848, 16.727], [7.983, 4.163, 16.465], [0.385, 4.365, 22.817], [9.135, 7.13, 21.051], [0.374, 8.228, 19.245], [7.388, 6.809, 22.87], [7.131, 8.24, 19.152], [7.386, 2.999, 21.343], [2.135, 7.128, 21.057], [8.231, 8.101, 14.457], [3.884, 8.247, 21.347], [9.387, 4.062, 18.22], [7.385, 9.617, 22.818], [0.383, 9.614, 22.814], [9.264, 1.892, 17.306], [2.135, 1.878, 21.056], [4.08, 8.281, 19.204], [10.334, 1.294, 14.936], [3.883, 6.808, 22.876], [5.683, 3.46, 18.606], [9.136, 1.881, 21.056], [5.5, 2.324, 17.053], [0.792, 0.318, 18.662], [8.82, 2.435, 15.365], [3.884, 2.998, 21.345], [1.761, 7.805, 15.643], [3.85, 2.948, 19.244], [2.175, 1.793, 18.784], [2.134, 5.658, 22.449], [5.634, 4.413, 20.862], [3.884, 1.558, 22.872], [3.886, 9.616, 22.821], [0.232, 0.185, 16.526], [7.384, 1.559, 22.869], [9.132, 9.658, 20.861], [2.176, 7.311, 17.427], [5.465, 9.814, 18.702], [9.136, 4.408, 20.859], [0.385, 1.556, 22.875], [0.359, 2.932, 19.229], [2.779, 3.06, 15.467], [4.909, 6.732, 16.218], [9.134, 5.661, 22.443], [0.713, 6.186, 15.079], [0.386, 8.244, 21.343], [2.137, 4.407, 20.864], [4.728, 7.434, 15.041], [3.561, 0.254, 18.712], [3.778, 4.604, 16.169], [0.672, 4.89, 15.478], [7.142, 7.259, 14.608], [7.267, 1.401, 14.865], [5.261, 5.262, 17.943], [9.038, 7.425, 16.543], [1.253, 3.97, 14.557], [8.052, 4.876, 15.268], [9.008, 5.862, 18.635], [4.605, 5.526, 16.748], [4.648, 1.393, 11.865], [3.497, 7.817, 14.648], [10.376, 4.386, 13.175], [6.519, 9.694, 11.532], [9.22, 8.145, 15.423], [5.549, 6.845, 19.062]]}, "structure_after_r2SCAN": {"cell_angstrom": [10.5, 10.5, 28.0], "elements": "O O O O Si O O Si O Si O Si O O O O O Si Si O O Si Si Si O Si O O O Si O O O Si Si O O O Si O Si O O Si O Si O O Si O O O O O Si O O O O O O Si O Si Si O O O Si O O Si O O Hf O O O O O Hf O Hf Hf O O O Hf Hf O Hf Hf O O Hf Hf O O O O O O O O O Hf O O Hf Hf O O O O O O O Hf O O O Hf Hf Hf O Hf Hf O O O Hf O O O Hf O O O Hf O Hf O Hf O B O O B B O O O O B O B O O Li O B Li", "tags": "111010101100111010101010011111110101000001110000000000011001110011110001112212122212112122222111111122121221212212112121112111222212211221112122111111111111111111", "positions_angstrom": [[2.356, 5.811, 11.344], [7.677, 8.375, 9.462], [9.863, 2.583, 11.867], [5.884, 2.443, 5.396], [0.716, 1.773, 11.384], [0.564, 1.267, 5.311], [7.232, 1.78, 11.83], [8.22, 1.629, 8.196], [8.704, 6.034, 9.34], [3.619, 5.341, 10.41], [4.979, 0.571, 7.162], [3.121, 4.092, 7.579], [3.6, 1.81, 14.61], [0.464, 9.401, 9.609], [0.865, 8.04, 11.828], [8.508, 2.124, 5.157], [9.064, 9.338, 11.468], [9.2, 8.319, 5.774], [1.398, 8.287, 8.887], [8.0, 7.351, 5.168], [5.781, 0.964, 9.719], [5.835, 0.018, 8.415], [7.681, 8.608, 11.079], [1.862, 1.843, 8.674], [3.276, 1.653, 5.528], [4.298, 7.811, 8.971], [8.512, 2.138, 9.672], [3.122, 4.947, 8.933], [10.144, 5.713, 11.537], [0.963, 6.59, 11.084], [7.99, 4.298, 11.203], [0.87, 6.861, 9.482], [7.012, 6.582, 7.445], [8.592, 5.782, 10.941], [3.934, 6.487, 6.066], [2.91, 8.502, 9.431], [9.583, 1.3, 7.393], [5.411, 6.386, 5.372], [4.66, 1.943, 6.346], [0.157, 7.94, 5.124], [6.974, 6.236, 5.843], [0.71, 0.236, 11.878], [3.198, 1.892, 9.627], [8.37, 2.715, 11.162], [1.915, 0.639, 7.582], [9.534, 1.0, 5.79], [1.792, 3.168, 7.711], [2.84, 7.321, 5.207], [8.152, 7.243, 8.405], [7.395, 0.229, 8.008], [2.162, 9.77, 5.321], [4.149, 7.168, 7.508], [7.429, 4.682, 5.525], [3.195, 5.057, 6.291], [1.643, 8.293, 5.704], [1.598, 9.683, 16.532], [4.617, 6.629, 10.094], [9.048, 9.944, 5.523], [7.467, 2.858, 7.438], [7.745, 7.029, 11.602], [4.176, 3.951, 11.083], [6.054, 0.774, 11.302], [4.41, 3.12, 7.435], [1.981, 0.748, 5.937], [3.571, 2.412, 11.141], [0.67, 1.812, 9.755], [5.34, 9.032, 8.792], [2.103, 2.463, 11.894], [7.337, 3.072, 5.83], [9.196, 7.953, 7.377], [1.437, 8.235, 7.301], [0.15, 9.38, 11.219], [6.97, 5.93, 14.787], [1.563, 2.012, 16.772], [1.767, 0.401, 22.37], [0.014, 6.8, 22.794], [5.562, 7.744, 14.219], [1.77, 9.648, 20.786], [6.689, 0.549, 18.953], [5.268, 9.655, 20.783], [8.766, 0.402, 22.368], [5.267, 7.128, 20.983], [8.577, 0.826, 18.93], [5.267, 0.405, 22.367], [7.259, 3.16, 19.07], [-0.177, 4.392, 16.566], [5.267, 1.878, 20.977], [5.148, 1.048, 15.608], [7.018, 8.242, 21.266], [7.018, 4.36, 22.74], [5.267, 5.655, 22.371], [0.019, 2.988, 21.268], [3.518, 4.359, 22.743], [10.035, 8.921, 15.209], [8.656, 7.816, 18.386], [1.833, 8.99, 18.518], [8.839, 9.838, 17.588], [8.507, 4.185, 14.179], [5.139, 9.906, 16.654], [7.663, 4.191, 16.342], [0.017, 4.358, 22.74], [8.768, 7.123, 20.974], [0.013, 8.218, 19.158], [7.02, 6.802, 22.793], [6.759, 8.239, 19.064], [7.018, 2.992, 21.266], [1.767, 7.121, 20.98], [7.913, 8.098, 14.327], [3.516, 8.24, 21.27], [9.026, 4.072, 18.153], [7.018, 9.61, 22.741], [0.016, 9.607, 22.737], [8.903, 1.898, 17.215], [1.767, 1.871, 20.979], [3.726, 8.287, 19.128], [9.963, 1.288, 14.85], [3.515, 6.8, 22.798], [5.307, 3.507, 18.564], [8.768, 1.874, 20.979], [5.12, 2.391, 16.984], [0.43, 0.324, 18.586], [8.457, 2.421, 15.289], [3.517, 2.991, 21.268], [1.44, 7.83, 15.577], [3.486, 2.955, 19.166], [1.818, 1.799, 18.721], [1.767, 5.651, 22.372], [5.267, 4.406, 20.785], [3.517, 1.551, 22.794], [3.519, 9.609, 22.743], [-0.128, 0.192, 16.459], [7.016, 1.552, 22.792], [8.765, 9.651, 20.783], [1.857, 7.318, 17.342], [5.103, 9.828, 18.633], [8.768, 4.4, 20.782], [0.017, 1.549, 22.798], [-0.025, 2.913, 19.151], [2.453, 3.122, 15.441], [4.641, 6.776, 16.143], [8.767, 5.654, 22.366], [0.374, 6.21, 15.031], [0.018, 8.237, 21.265], [1.77, 4.4, 20.787], [4.423, 7.442, 14.952], [3.195, 0.26, 18.649], [3.425, 4.695, 16.102], [0.336, 4.915, 15.429], [6.826, 7.247, 14.472], [6.876, 1.42, 14.796], [4.893, 5.305, 17.896], [8.64, 7.465, 16.454], [0.942, 4.001, 14.496], [7.742, 4.868, 15.128], [8.635, 5.872, 18.53], [4.271, 5.593, 16.689], [4.627, 1.379, 11.86], [3.18, 7.812, 14.573], [10.14, 4.342, 13.165], [6.504, 9.688, 11.514], [8.874, 8.155, 15.327], [5.2, 6.896, 18.996]]}, "run_times": ["melt and quench of 2 cells with the learned potential PET-MAD, 64 runs (162 atoms): 2,270 to 5,914 s each on 4 vCPUs (AMD EPYC, Intel Xeon).", "r²SCAN relaxation, 128 runs (162 atoms): 100 to 643 s each on 16 vCPUs (AMD EPYC, Intel Xeon).", "HSE06 single point, 4 runs (162 atoms): 391 to 588 s each on 16 vCPUs (AMD EPYC)."]}